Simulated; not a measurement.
{"film": "amorphous In–Ga–Zn oxide (In:Ga:Zn = 1:2:1)", "defect": "one added H", "method": "Plane-wave PAW DFT in VASP 6.6.1, with the potentials In_d, Ga_d_GW, Zn, O and H, at 450 eV, in a periodic amorphous cell of about 72 metal atoms, made self-consistent at the one k-point (¼, ¼, ¼). Each run begins with a rough one in PBEsol, which in a charged cell gives a BRMIX warning, as it starts from neutral atoms. Every run is a single point at a structure that r²SCAN relaxed in our DFT code, in a cell that a learned potential had quenched. A defect's structure is a minimum from a search about one site. It needn't be the lowest there, nor its charge the stable one. The cell has one defect for about 100 O, and a uniform background cancels any charge. Its O are matched to the perfect film's by the least movement, which also names any vacant site, and a distance from the defect is from the nearest of that site and its H. r²SCAN and LAK are meta-GGAs, and HSE06 is a screened hybrid. A shift is a core electron's binding energy, as XPS sees it, less its element's mean in the perfect cell. An initial-state shift has no hole, and is that of the depth of r²SCAN's 1s level, for the metals too. A shift with the hole comes from the cost in total energy of taking an electron from one atom's O 1s, In 3d, Ga 2p or Zn 2p shell and out of the cell, while the valence electrons relax, without spin, and the atoms and the other core electrons are held. That cost less the 1s level's depth is set against its mean over eight O, or two atoms of that metal, drawn at random from the perfect cell, and the difference is added to the initial-state shift. A defect's cell is aligned with the perfect one on the levels of the half of the atoms that lie furthest from the defect. The atoms described are any hydroxyl's O, the nearest metal to any H on metal and, where electrons are trapped, the nearby metal or pair of metals whose spheres gain most s electrons in r²SCAN. Beside an H, those must also match the metals that hold the electrons in our DFT code. If that leaves no O or no metal, the most changed one is added, which is that within 4 Å whose 1s level the defect moves most, up or down. In, Ga and Zn count as bonded to O within 2.65, 2.35 and 2.5 Å, and to H within 2.45, 2.2 and 2.25, and H to O within 1.3.", "film's_making": "The film is modelled by 8 cubic, periodic and stoichiometric cells of 171 atoms, with no surface and no hydrogen of their own. A learned potential cooled each from a melt, at 10 K/ps from 1,900 to 700 K, at no pressure. r²SCAN relaxed the cells to zero pressure, though a cube keeps a shear stress of about 1 GPa, and aged them: it put a vacancy (neutral, and +2) or a proton at each O, or a hydride beside each metal atom, relaxed, undid that and relaxed again, and kept any form that was over 0.04 eV lower with no O–O or metal–metal bond. A wider search can still find lower ones. A sputtered or ALD film isn't made so, and its structure may differ.", "known_errors": "An initial-state shift can have the wrong sign beside a defect: in our first 450 or so defects, r²SCAN's hole added 0.4 to 1.0 eV at a hydroxyl, and took 0.3 to 1.0 eV from a metal with trapped electrons, 0.2 ± 0.1 from a hydride's metal and 0.1 ± 0.2 from an O beside a vacancy. Beside a charged defect that was alone, with no free carriers, the shifts would be roughly 0.2 eV higher for each positive charge and lower for each negative one, which can be 100% of them, and that isn't added. The few drawn atoms leave the zero of the shifts with a hole unsure by about 0.04 eV, or 8% of a shift of 0.5 eV. In five defects' cells, a cutoff of 600 eV or four k-points moved r²SCAN's shifts by at most 0.01 eV, or 2% of their mean size. Between gases, such shifts were within about 5% of those of PySCF with all electrons, though each metal had only two or three gases. No larger cell was tried, and no second code has repeated a film.", "lab_check": "Against hydroxyls' measured O 1s shifts in eight crystalline hydroxides and oxyhydroxides, r²SCAN's were 14% (0.16 eV) off on average, mostly too small, which passes our bar of 25%. LAK's and HSE06's were 12% off. In amorphous InGaZnO₄, ZnGa₂O₄ and ZnAl₂O₄, seven separations of O 1s from a metal's line, less the same in that metal's own oxide, were 92% (0.23 eV) off in r²SCAN, which misses that bar, though the sources themselves scatter by 0.1 to 0.3 eV. The shifts of metal–metal bonds in GaSe and InSe had the right sign and were 33% too small, but are too few for a test. No shift at a vacancy or a hydride was checked.", "series": "XPS shifts: added H atoms in amorphous In–Ga–Zn oxide (In:Ga:Zn = 1:2:1)", "cell": {"name": "cell 5, site 151", "atoms_with_no_defect": "In18 Ga36 Zn18 O99", "side_Å": 13.03, "film's_density_g/cm³": 5.66}, "charge": "−1", "hydrogen_is": "H on metal", "atoms_within_4_Å_of_the_defect_or_described_below,_by_their_numbers_in_this_cell,_xyz_in_Å": "H 171: 0.00 0.00 0.00; Ga 51: 1.20 0.12 1.13; In 3: -1.36 -0.23 -1.54; O 151: 2.40 0.55 -1.40; O 112: 2.38 -1.25 0.93; O 117: 0.55 -0.20 2.80; O 89: 2.17 1.73 1.07; O 94: -2.95 -0.55 -0.33; O 92: -1.82 1.88 -1.55; O 75: -0.12 0.46 -3.14; O 97: -1.10 -2.19 -2.19; O 106: -0.30 3.04 1.45; Zn 67: 3.12 -1.36 -0.83; Ga 44: 1.70 0.82 -3.02; O 119: 2.12 -1.98 -2.34; Ga 50: 0.55 -2.93 -2.36; Zn 55: 0.06 -2.00 3.26; O 131: -2.92 1.37 2.12; Ga 29: -0.65 2.40 -2.98; Ga 36: 1.45 3.01 2.14; Ga 47: -3.85 0.66 0.73", "about_this_form": ["This form came from a search for H on metal, which usually isn't the lowest at this charge: in r²SCAN a hydroxyl beside a metal–metal bond is often lower.", "The film doesn't go back once this defect is undone, so its changes include a lasting rearrangement."], "atoms": [{"line": "O 1s of atom 151", "is": "the most changed O within 4 Å", "neighbours_(and_how_many_O_each_metal_has)": "Ga at 1.79 Å (4 O), In at 2.03 Å (4 O), Zn at 2.12 Å (4 O)", "from_the_defect_Å": 2.84, "in_the_perfect_film": "Ga at 1.82 Å (4 O), Ga at 1.94 Å (4 O), In at 2.10 Å (5 O)", "moved_from_there_Å": 0.38, "initial-state_shift_in_r²SCAN_eV": -0.38, "of_which_the_change_from_the_perfect_film_eV": -0.74, "shift_with_the_hole_eV": {"r²SCAN": -0.42, "LAK": -0.44, "HSE06": -0.42}}, {"line": "Ga 2p of atom 51", "is": "the nearest metal to an H on metal", "neighbours": "O at 1.82, 1.83 and 1.87 Å; H at 1.65 Å; nearest metal Ga at 3.07 Å", "from_the_defect_Å": 1.65, "in_the_perfect_film": "O at 1.81, 1.83, 1.85 and 1.94 Å; nearest metal Zn at 2.94 Å", "moved_from_there_Å": 0.62, "initial-state_shift_in_r²SCAN_eV": -0.1, "of_which_the_change_from_the_perfect_film_eV": -0.2, "shift_with_the_hole_eV": {"r²SCAN": -0.29, "LAK": -0.32, "HSE06": -0.33}}], "other_atoms_within_4_Å": {"columns": "the atom (and its neighbours), its distance from the defect in Å, its initial-state shift in r²SCAN, and the change in that from the perfect film, in eV", "rows": ["In 3 (5 O and 1 H, was 5 O) 2.07 0.22 0.48", "O 112 (InGaZn) 2.84 -0.41 -0.01", "O 117 (InGaZn) 2.86 -0.45 -0.67", "O 89 (InGa2) 2.98 0.12 0.03", "O 94 (In2Ga) 3.02 -0.40 0.21", "O 92 (InGa2) 3.04 0.26 0.04", "O 75 (In2Ga2) 3.17 0.33 0.03", "O 97 (In2Ga) 3.29 -0.05 0.23", "O 106 (Ga2Zn) 3.38 0.55 0.12", "Zn 67 (4 O) 3.50 -0.52 -0.30", "Ga 44 (4 O) 3.56 -0.05 -0.27", "O 119 (InGaZn) 3.72 -0.07 -0.18", "Ga 50 (4 O) 3.80 -0.17 -0.02", "Zn 55 (4 O) 3.83 0.21 -0.39", "O 131 (Ga3, was Ga2) 3.86 -0.46 0.46", "Ga 29 (5 O) 3.89 -0.24 0.07", "Ga 36 (4 O) 3.97 0.58 0.04", "Ga 47 (4 O) 3.98 -0.23 0.32"]}, "initial-state_shifts_in_r²SCAN_of_the_cell's_99_O": {"mean_change_from_the_perfect_film_of_the_11_within_4_Å_eV": -0.04, "greatest_eV": {"here": 1.04, "at_the_same_sites_in_the_perfect_film": 1.03}, "number_over_+0.8_eV": {"here": 3, "at_the_same_sites_in_the_perfect_film": 4}}, "rough_addition_to_the_shifts_beside_the_defect_if_it_were_alone,_with_no_background_or_free_carriers,_as_a_point_charge_in_the_film's_calculated_static_permittivity_eV": -0.21, "mean_seconds_for_one_hole_on_16_vCPUs,_with_the_last_two_starting_from_r²SCAN's_orbitals": {"the start in PBEsol": 292, "r²SCAN": 532, "LAK": 548, "HSE06": 3388}, "run_times": ["r²SCAN ground state, with core levels and field gradients, in VASP, 2 runs (171 to 172 atoms): 551 to 746 s each on 16 vCPUs (AMD EPYC).", "single points with a core hole in r²SCAN, then LAK, then HSE06, in VASP, 2 runs (172 atoms): 4,310 to 5,216 s each on 16 vCPUs (AMD EPYC).", "LAK ground state, with core levels and field gradients, in VASP (172 atoms): 589 s on 16 vCPUs (AMD EPYC).", "HSE06 ground state, with core levels and field gradients, in VASP (172 atoms): 2,749 s on 16 vCPUs (Intel Xeon)."]}